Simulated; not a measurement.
{"case": "Se in place of Ge or Si at the interface of Si₀.₅Ge₀.₅ on Si(110)", "method": "The results below are calculated by density functional theory, and not measured. Each follows the name of its functional. The learned potential PET-MAD relaxed 231 starting structures. From its lowest and displacements of the best, r²SCAN in our DFT code (PAW, 500 eV, Gaussian smearing of 0.1 eV) relaxed 25 to 0.02 eV/Å on a shifted 3×3 k-mesh, and gave the listed sites' values on 7×7. The cell keeps the clean superlattice's size. HSE06, also in our DFT code, ran on the whole cell at r²SCAN's structures. Its value is its difference from r²SCAN on 2×2, added to r²SCAN's. Taking that on 2×2 with another shift instead moves the energies and shifts that are given by up to 0.01 eV. Band edges are the bulk crystal's in the same functional, placed in the cell by the potential at its atoms. For the lower density, only each region's lowest site, and any undistorted rival of a distorted one, were relaxed again by r²SCAN in a wider cell, with spin where they had it and values on 3×4. The meshes leave a change of under about 0.03 eV between the densities unresolved. A site has spin only where a moment is given. Nothing has spin–orbit coupling.", "check_against_measurements": "Eight partition energies, of B, P and As between Si or Ge and SiGe and of Be and Zn at junctions on GaAs and InP, were compared with values worked out from measured concentrations, after scaling to the measured alloy where that differed. r²SCAN had the preferred side right in all eight and missed them by 0.05 eV (root mean square), and HSE06 by 0.07 eV, against 0.12 eV for guessing no preference. Arsenic was tested only against Ge, and the values on Si are means over two ordered alloys, of which that with 25% Ge gave P no preference. No measurement tested the segregation energies to the interface itself, the shifts, the offsets, any interstitial, any other dopant or host, or any other sort of junction.", "numerical_checks": "In 13 cases at such junctions, r²SCAN single points in VASP came within 0.02 eV of our DFT code's for one segregation energy each and any shift, and a finer k-mesh moved those by up to 0.02 eV. A longer search found no lower site for that energy. In eight more, with Li, Na, Cu, Br, Tl, Pb, Sc and Cd, r²SCAN in VASP came within 0.03 eV.", "limits": "This is one ordered interface at 0 K, with one dopant atom in each cell. It has no steps, dislocations, vacancies, clusters or second phases, which can dominate a real sample, and nothing tests whether so much of the dopant would dissolve.", "interface": "Calculated figures here are r²SCAN's, unless another method is named. The cell is a coherent (110) superlattice of 27 Å of Si and 28 Å of Si₀.₅Ge₀.₅, in the diamond structure, at r²SCAN's lattice constant of Si (a = 5.444 Å). The Si₀.₅Ge₀.₅ is compressed by 1.9% in the plane. The Si₀.₅Ge₀.₅ is an ordered stand-in for the random alloy, in which every atom has two Ge and two Si neighbours. The atoms and the period were relaxed in r²SCAN from the ideal lattice's sites. No intermixed or stepped interface was tried, and there are no dislocations.", "definitions": "The segregation energy is that of the cell with Se on the lowest site found at the interface, less that with it on the lowest found in one side's interior, both in place of Ge or Si. It is negative where the dopant prefers the interface, which reaches from about 5.0 Å under the boundary to 3.9 Å over it. The boundary is the height at which Si, below, meets Si₀.₅Ge₀.₅. The energies in sites count from that lowest site at the interface. Every cell is neutral and has one dopant, so in an interior too the dopants form a sheet. Its carriers can pass to the other side, 1 to 2 nm away, so that reference isn't a bulk crystal's at a set Fermi level. The shift is the rise that the dopant gives to the bands of Si₀.₅Ge₀.₅ against those of Si, from the electrostatic potential at each side's deep atoms, followed along its slope to the boundary. Only one of the cell's two interfaces is doped. An offset is the edge of Si₀.₅Ge₀.₅ less that of Si. Se was also tried as an interstitial, with DFT only where the potential put that near the lowest. Sites that replace different atoms are compared at the chemical potentials that the crystals Si and SiGe set.", "warnings": ["The alloy is one ordered arrangement. In r²SCAN two such alloys on Si departed from a steady trend with Ge by about 0.1 eV in the conduction offset and 0.06 eV in donors' energies, so smaller values needn't have a random alloy's sign."], "dopant_density_in_1e14_per_cm2": 1.19, "segregation_energy_eV": {"from the interior of Si": {"r2SCAN": -0.03, "HSE06": -0.05}, "from the interior of Si₀.₅Ge₀.₅": {"r2SCAN": 0.0, "HSE06": 0.02}}, "band_offset_shift_eV": {"r2SCAN": null, "HSE06": null}, "lowest_site_at_the_interface": {"relaxed_in": "r2SCAN", "place": "the first atomic layer of Si₀.₅Ge₀.₅", "sort": "in place of Ge", "height_over_the_boundary_A": 0.9, "neighbours": "2 Si at 2.49 to 2.52 Å and 2 Ge at 2.59 to 2.66 Å", "replaces_atom": 117}, "partition_energy_eV": {"inside Si₀.₅Ge₀.₅ less inside Si": {"r2SCAN": -0.04, "HSE06": -0.07}}, "band_offsets_eV": {"r2SCAN": {"clean": {"valence": 0.4, "conduction": -0.02}}, "HSE06": {"clean": {"valence": 0.43, "conduction": -0.05}}}, "at_a_lower_density_in_r2SCAN": {"dopant_density_in_1e14_per_cm2": 0.6, "segregation_energy_eV": {"from the interior of Si": -0.04, "from the interior of Si₀.₅Ge₀.₅": 0.01}, "band_offset_shift_eV": null, "neighbours_at_the_interface": "2 Si at 2.49 to 2.53 Å and 2 Ge at 2.59 to 2.66 Å"}, "sites": [{"relaxed_in": "r2SCAN", "place": "the interior of Si", "sort": "in place of Si", "height_over_the_boundary_A": -14.4, "neighbours": "4 Si at 2.54 to 2.55 Å", "replaces_atom": 49, "counts_as_the_interface": false, "energy_eV": {"r2SCAN": 0.03, "HSE06": 0.05}}, {"relaxed_in": "r2SCAN", "place": "the fifth atomic layer of Si", "sort": "in place of Si", "height_over_the_boundary_A": -8.7, "neighbours": "4 Si at 2.55 Å", "replaces_atom": 73, "counts_as_the_interface": false, "energy_eV": {"r2SCAN": 0.04}}, {"relaxed_in": "r2SCAN", "place": "the third atomic layer of Si", "sort": "in place of Si", "height_over_the_boundary_A": -4.8, "neighbours": "4 Si at 2.54 to 2.55 Å", "replaces_atom": 93, "counts_as_the_interface": true, "energy_eV": {"r2SCAN": 0.04}, "band_offset_shift_eV": {"r2SCAN": null}}, {"relaxed_in": "r2SCAN", "place": "the second atomic layer of Si", "sort": "in place of Si", "height_over_the_boundary_A": -2.9, "neighbours": "4 Si at 2.53 to 2.55 Å", "replaces_atom": 99, "counts_as_the_interface": true, "energy_eV": {"r2SCAN": 0.03}, "band_offset_shift_eV": {"r2SCAN": null}}, {"relaxed_in": "r2SCAN", "place": "the first atomic layer of Si", "sort": "in place of Si", "height_over_the_boundary_A": -1.0, "neighbours": "4 Si at 2.52 to 2.58 Å", "replaces_atom": 107, "counts_as_the_interface": true, "energy_eV": {"r2SCAN": 0.09}, "band_offset_shift_eV": {"r2SCAN": null}}, {"relaxed_in": "r2SCAN", "place": "the first atomic layer of Si₀.₅Ge₀.₅", "sort": "in place of Ge", "height_over_the_boundary_A": 0.9, "neighbours": "2 Si at 2.49 to 2.52 Å and 2 Ge at 2.59 to 2.66 Å", "replaces_atom": 117, "counts_as_the_interface": true, "energy_eV": {"r2SCAN": 0.0, "HSE06": 0.0}, "band_offset_shift_eV": {"r2SCAN": null, "HSE06": null}}, {"relaxed_in": "r2SCAN", "place": "the second atomic layer of Si₀.₅Ge₀.₅", "sort": "in place of Ge", "height_over_the_boundary_A": 3.0, "neighbours": "2 Si at 2.47 to 2.54 Å and 2 Ge at 2.58 to 2.66 Å", "replaces_atom": 125, "counts_as_the_interface": true, "energy_eV": {"r2SCAN": 0.03, "HSE06": 0.02}, "band_offset_shift_eV": {"r2SCAN": null, "HSE06": null}}, {"relaxed_in": "r2SCAN", "place": "the interior of Si₀.₅Ge₀.₅", "sort": "in place of Ge", "height_over_the_boundary_A": 12.8, "neighbours": "2 Si at 2.46 to 2.53 Å and 2 Ge at 2.57 to 2.66 Å", "replaces_atom": 163, "counts_as_the_interface": false, "energy_eV": {"r2SCAN": 0.0, "HSE06": -0.02}}], "change_in_an_electrons_potential_energy": {"about": "In r²SCAN, with the dopant on that lowest site: the median over the other atoms in slices of 4 Å, against the deep atoms of Si.", "height_over_the_boundary_A": [-25, -21, -17, -13, -10, -6, -2, 2, 6, 10, 14, 18, 22, 26], "eV": [0.02, 0.02, 0.01, 0.01, -0.02, -0.07, -0.19, -0.27, -0.15, -0.07, -0.04, -0.01, 0.0, 0.01]}, "why_null": ["For r²SCAN's shift, HSE06's shift, the lower density's shift and a shift in sites: the doped cell has a partly filled band or bent bands, so that the shift depends on where it's read."], "structures": {"about": "Cartesian positions in Å, both relaxed in r²SCAN. The doped one has the lowest site at the interface, and began from PET-MAD's relaxed structure. Atoms count from 1.", "cell": [[9.4299, 0.0, 0.0], [3.1433, 8.8906, 0.0], [0.0, 0.0, 54.6687]], "boundary_z": 26.69, "clean": ["Si -0.005 0.027 0.717", "Si 6.281 4.472 0.716", "Si 7.075 6.684 0.699", "Si 0.789 2.239 0.699", "Si 7.074 -0.026 0.715", "Si 3.931 4.419 0.716", "Si 3.139 2.206 0.699", "Si 9.425 6.651 0.699", "Si 3.927 7.781 2.624", "Si 7.071 3.336 2.623", "Si 6.283 7.784 2.625", "Si 9.427 3.339 2.625", "Si 6.286 1.110 2.623", "Si 3.143 5.555 2.623", "Si 3.930 1.107 2.626", "Si 10.217 5.553 2.626", "Si 3.141 2.226 4.546", "Si 9.428 6.671 4.546", "Si 7.071 6.665 4.545", "Si 0.784 2.220 4.545", "Si 7.072 0.003 4.551", "Si 3.928 4.448 4.551", "Si -0.001 -0.003 4.551", "Si 6.285 4.442 4.551", "Si 3.927 1.112 6.471", "Si 10.214 5.557 6.471", "Si 6.286 7.778 6.470", "Si 9.429 3.333 6.471", "Si 3.928 7.778 6.476", "Si 7.072 3.333 6.476", "Si 6.284 1.112 6.475", "Si 3.141 5.557 6.475", "Si -0.002 0.000 8.399", "Si 6.285 4.446 8.399", "Si 7.071 6.668 8.397", "Si 0.784 2.223 8.398", "Si 7.070 -0.001 8.399", "Si 3.927 4.445 8.399", "Si 3.141 2.222 8.397", "Si 9.428 6.667 8.398", "Si 3.927 7.779 10.324", "Si 7.070 3.335 10.324", "Si 6.284 7.779 10.323", "Si 9.428 3.334 10.323", "Si 6.285 1.111 10.324", "Si 3.142 5.556 10.324", "Si 3.927 1.111 10.323", "Si 10.214 5.556 10.323", "Si 3.141 2.222 12.249", "Si 9.427 6.668 12.248", "Si 7.070 6.668 12.249", "Si 0.783 2.223 12.249", "Si 7.070 0.000 12.249", "Si 3.926 4.445 12.250", "Si -0.002 0.000 12.249", "Si 6.284 4.445 12.250", "Si 3.927 1.112 14.175", "Si 10.213 5.557 14.175", "Si 6.284 7.780 14.175", "Si 9.428 3.334 14.175", "Si 3.927 7.779 14.174", "Si 7.070 3.334 14.174", "Si 6.285 1.111 14.174", "Si 3.141 5.557 14.175", "Si -0.002 0.000 16.099", "Si 6.284 4.445 16.099", "Si 7.070 6.668 16.100", "Si 0.784 2.223 16.100", "Si 7.071 0.000 16.099", "Si 3.927 4.446 16.100", "Si 3.141 2.223 16.100", "Si 9.428 6.668 16.100", "Si 3.928 7.780 18.024", "Si 7.071 3.335 18.024", "Si 6.285 7.779 18.025", "Si 9.429 3.334 18.026", "Si 6.284 1.112 18.024", "Si 3.141 5.557 18.025", "Si 3.927 1.112 18.025", "Si 10.214 5.557 18.026", "Si 3.142 2.222 19.952", "Si 9.428 6.667 19.952", "Si 7.070 6.670 19.952", "Si 0.784 2.225 19.953", "Si 7.071 -0.001 19.948", "Si 3.928 4.444 19.948", "Si -0.002 0.002 19.948", "Si 6.285 4.447 19.947", "Si 3.931 1.111 21.878", "Si 10.218 5.557 21.878", "Si 6.282 7.781 21.878", "Si 9.425 3.336 21.878", "Si 3.924 7.781 21.872", "Si 7.068 3.335 21.872", "Si 6.287 1.111 21.872", "Si 3.145 5.556 21.871", "Si -0.001 0.000 23.800", "Si 6.286 4.444 23.800", "Si 7.075 6.664 23.797", "Si 0.789 2.219 23.797", "Si 7.069 0.002 23.800", "Si 3.926 4.448 23.799", "Si 3.139 2.228 23.797", "Si 9.426 6.672 23.798", "Si 3.951 7.768 25.707", "Si 7.095 3.322 25.707", "Si 6.302 7.777 25.722", "Si 9.446 3.332 25.723", "Si 6.261 1.124 25.707", "Si 3.118 5.570 25.707", "Si 3.910 1.114 25.724", "Si 10.197 5.559 25.725", "Si 3.135 2.179 27.680", "Si 9.421 6.624 27.680", "Si 7.078 6.714 27.679", "Si 0.792 2.268 27.680", "Ge 7.046 -0.019 27.652", "Ge 3.903 4.426 27.652", "Ge 0.027 0.020 27.653", "Ge 6.314 4.465 27.653", "Si 3.910 1.106 29.634", "Si 10.197 5.550 29.634", "Si 6.304 7.786 29.634", "Si 9.448 3.340 29.634", "Ge 3.934 7.807 29.676", "Ge 7.077 3.361 29.676", "Ge 6.281 1.085 29.675", "Ge 3.138 5.530 29.675", "Si -0.010 -0.020 31.660", "Si 6.276 4.426 31.659", "Ge 7.048 6.665 31.608", "Ge 0.762 2.220 31.610", "Si 7.082 0.020 31.659", "Si 3.939 4.466 31.659", "Ge 3.168 2.227 31.609", "Ge 9.454 6.671 31.609", "Si 3.911 7.775 33.597", "Si 7.055 3.330 33.596", "Ge 6.280 7.756 33.635", "Ge 9.424 3.311 33.637", "Si 6.305 1.117 33.596", "Si 3.161 5.562 33.596", "Ge 3.936 1.135 33.636", "Ge 10.222 5.581 33.636", "Si 3.133 2.206 35.616", "Si 9.420 6.652 35.617", "Si 7.083 6.686 35.616", "Si 0.796 2.240 35.617", "Ge 7.048 0.000 35.573", "Ge 3.906 4.445 35.572", "Ge 0.024 0.000 35.573", "Ge 6.311 4.446 35.573", "Si 3.911 1.108 37.553", "Si 10.198 5.553 37.553", "Si 6.305 7.785 37.554", "Si 9.449 3.340 37.554", "Ge 3.936 7.802 37.600", "Ge 7.080 3.358 37.599", "Ge 6.280 1.089 37.600", "Ge 3.137 5.533 37.599", "Si -0.010 -0.015 39.578", "Si 6.277 4.431 39.577", "Ge 7.048 6.670 39.532", "Ge 0.762 2.225 39.533", "Si 7.083 0.016 39.578", "Si 3.940 4.462 39.578", "Ge 3.167 2.223 39.532", "Ge 9.453 6.668 39.531", "Si 3.911 7.776 41.514", "Si 7.054 3.331 41.514", "Ge 6.280 7.758 41.561", "Ge 9.423 3.313 41.561", "Si 6.305 1.116 41.515", "Si 3.162 5.562 41.514", "Ge 3.937 1.135 41.560", "Ge 10.223 5.581 41.559", "Si 3.133 2.208 43.538", "Si 9.419 6.652 43.538", "Si 7.083 6.684 43.539", "Si 0.796 2.239 43.538", "Ge 7.048 0.001 43.494", "Ge 3.905 4.447 43.493", "Ge 0.024 0.000 43.492", "Ge 6.310 4.445 43.492", "Si 3.909 1.107 45.475", "Si 10.197 5.552 45.475", "Si 6.306 7.783 45.476", "Si 9.450 3.338 45.477", "Ge 3.938 7.803 45.519", "Ge 7.081 3.358 45.519", "Ge 6.278 1.091 45.519", "Ge 3.135 5.535 45.519", "Si -0.011 -0.015 47.496", "Si 6.276 4.430 47.496", "Ge 7.049 6.669 47.456", "Ge 0.761 2.224 47.457", "Si 7.082 0.015 47.495", "Si 3.939 4.460 47.495", "Ge 3.167 2.221 47.456", "Ge 9.455 6.666 47.455", "Si 3.907 7.776 49.432", "Si 7.051 3.331 49.432", "Ge 6.276 7.758 49.482", "Ge 9.419 3.314 49.483", "Si 6.309 1.114 49.433", "Si 3.166 5.559 49.433", "Ge 3.941 1.134 49.483", "Ge 10.228 5.580 49.483", "Si 3.131 2.207 51.458", "Si 9.417 6.652 51.458", "Si 7.083 6.683 51.457", "Si 0.797 2.238 51.458", "Ge 7.046 0.003 51.416", "Ge 3.902 4.449 51.417", "Ge 0.027 -0.004 51.415", "Ge 6.313 4.441 51.415", "Si 3.885 1.119 53.412", "Si 10.172 5.564 53.412", "Si 6.331 7.771 53.412", "Si 9.474 3.326 53.412", "Ge 3.956 7.799 53.439", "Ge 7.099 3.354 53.439", "Ge 6.260 1.093 53.438", "Ge 3.116 5.539 53.439"], "doped": ["Si -0.021 0.024 0.716", "Si 6.266 4.470 0.716", "Si 7.059 6.682 0.699", "Si 0.773 2.237 0.699", "Si 7.059 -0.028 0.716", "Si 3.916 4.417 0.716", "Si 3.122 2.204 0.699", "Si 9.409 6.650 0.699", "Si 3.912 7.778 2.621", "Si 7.055 3.333 2.621", "Si 6.267 7.782 2.624", "Si 9.410 3.336 2.624", "Si 6.270 1.108 2.621", "Si 3.127 5.553 2.621", "Si 3.915 1.104 2.623", "Si 10.201 5.550 2.623", "Si 3.126 2.224 4.541", "Si 9.413 6.669 4.541", "Si 7.056 6.662 4.541", "Si 0.769 2.217 4.541", "Si 7.056 0.000 4.546", "Si 3.913 4.445 4.547", "Si -0.017 -0.005 4.547", "Si 6.270 4.440 4.547", "Si 3.913 1.109 6.465", "Si 10.199 5.554 6.464", "Si 6.271 7.776 6.465", "Si 9.414 3.331 6.465", "Si 3.914 7.776 6.469", "Si 7.057 3.330 6.469", "Si 6.270 1.109 6.469", "Si 3.126 5.555 6.470", "Si -0.016 -0.002 8.391", "Si 6.271 4.443 8.391", "Si 7.057 6.665 8.389", "Si 0.771 2.220 8.389", "Si 7.057 -0.004 8.390", "Si 3.914 4.441 8.391", "Si 3.127 2.219 8.389", "Si 9.414 6.665 8.389", "Si 3.915 7.776 10.313", "Si 7.058 3.331 10.313", "Si 6.272 7.776 10.313", "Si 9.415 3.331 10.313", "Si 6.271 1.108 10.312", "Si 3.128 5.554 10.314", "Si 3.914 1.108 10.312", "Si 10.201 5.553 10.312", "Si 3.128 2.219 12.236", "Si 9.415 6.665 12.235", "Si 7.058 6.664 12.236", "Si 0.771 2.219 12.236", "Si 7.058 -0.004 12.234", "Si 3.915 4.441 12.236", "Si -0.015 -0.003 12.236", "Si 6.272 4.442 12.236", "Si 3.915 1.107 14.159", "Si 10.202 5.552 14.158", "Si 6.272 7.776 14.159", "Si 9.415 3.330 14.159", "Si 3.915 7.775 14.158", "Si 7.058 3.330 14.159", "Si 6.272 1.108 14.155", "Si 3.129 5.553 14.159", "Si -0.014 -0.004 16.080", "Si 6.273 4.442 16.082", "Si 7.059 6.664 16.082", "Si 0.772 2.218 16.082", "Si 7.059 -0.005 16.076", "Si 3.915 4.441 16.082", "Si 3.129 2.219 16.083", "Si 9.416 6.664 16.081", "Si 3.917 7.774 18.002", "Si 7.059 3.329 18.004", "Si 6.273 7.775 18.005", "Si 9.416 3.330 18.006", "Si 6.272 1.108 17.996", "Si 3.129 5.553 18.005", "Si 3.915 1.107 18.006", "Si 10.202 5.551 18.004", "Si 3.129 2.218 19.931", "Si 9.416 6.663 19.927", "Si 7.059 6.664 19.930", "Si 0.772 2.218 19.930", "Si 7.060 -0.006 19.912", "Si 3.916 4.440 19.926", "Si -0.014 -0.003 19.922", "Si 6.273 4.442 19.927", "Si 3.918 1.106 21.855", "Si 10.206 5.548 21.848", "Si 6.270 7.778 21.851", "Si 9.412 3.331 21.852", "Si 3.915 7.774 21.843", "Si 7.056 3.331 21.851", "Si 6.273 1.109 21.832", "Si 3.132 5.552 21.850", "Si -0.012 -0.001 23.764", "Si 6.271 4.440 23.777", "Si 7.061 6.663 23.770", "Si 0.775 2.219 23.772", "Si 7.065 -0.014 23.741", "Si 3.913 4.443 23.778", "Si 3.129 2.223 23.775", "Si 9.411 6.667 23.762", "Si 3.933 7.752 25.658", "Si 7.088 3.336 25.688", "Si 6.284 7.775 25.700", "Si 9.433 3.342 25.698", "Si 6.212 1.176 25.549", "Si 3.105 5.560 25.687", "Si 3.882 1.110 25.708", "Si 10.190 5.569 25.690", "Si 3.115 2.173 27.669", "Si 9.365 6.524 27.662", "Si 7.042 6.730 27.668", "Si 0.770 2.310 27.668", "Se 7.013 -0.010 27.619", "Ge 3.883 4.427 27.641", "Ge 0.172 0.019 27.638", "Ge 6.303 4.467 27.639", "Si 3.854 1.110 29.637", "Si 10.184 5.570 29.642", "Si 6.281 7.784 29.634", "Si 9.436 3.356 29.635", "Ge 3.906 7.795 29.703", "Ge 7.070 3.397 29.676", "Ge 6.199 1.168 29.856", "Ge 3.120 5.519 29.674", "Si -0.029 -0.014 31.680", "Si 6.253 4.429 31.670", "Ge 7.025 6.672 31.621", "Ge 0.732 2.229 31.621", "Si 7.071 0.007 31.718", "Si 3.918 4.467 31.665", "Ge 3.142 2.230 31.623", "Ge 9.433 6.669 31.625", "Si 3.889 7.775 33.612", "Si 7.029 3.332 33.607", "Ge 6.258 7.760 33.652", "Ge 9.396 3.313 33.654", "Si 6.283 1.118 33.631", "Si 3.141 5.561 33.604", "Ge 3.915 1.137 33.650", "Ge 10.203 5.579 33.653", "Si 3.111 2.207 35.629", "Si 9.398 6.651 35.633", "Si 7.062 6.685 35.629", "Si 0.774 2.239 35.629", "Ge 7.024 0.000 35.606", "Ge 3.882 4.446 35.585", "Ge 0.001 0.001 35.589", "Ge 6.288 4.447 35.586", "Si 3.888 1.108 37.567", "Si 10.175 5.552 37.567", "Si 6.285 7.784 37.566", "Si 9.428 3.338 37.567", "Ge 3.917 7.802 37.613", "Ge 7.060 3.357 37.612", "Ge 6.256 1.090 37.627", "Ge 3.113 5.535 37.612", "Si -0.031 -0.017 39.591", "Si 6.256 4.429 39.589", "Ge 7.028 6.668 39.545", "Ge 0.740 2.222 39.545", "Si 7.063 0.016 39.599", "Si 3.919 4.462 39.588", "Ge 3.146 2.223 39.545", "Ge 9.434 6.668 39.546", "Si 3.890 7.775 41.526", "Si 7.033 3.330 41.525", "Ge 6.258 7.757 41.571", "Ge 9.401 3.312 41.571", "Si 6.286 1.115 41.531", "Si 3.143 5.560 41.525", "Ge 3.918 1.133 41.570", "Ge 10.205 5.578 41.571", "Si 3.113 2.206 43.547", "Si 9.400 6.651 43.548", "Si 7.064 6.684 43.547", "Si 0.777 2.238 43.548", "Ge 7.029 -0.001 43.507", "Ge 3.886 4.444 43.502", "Ge 0.004 0.000 43.503", "Ge 6.291 4.445 43.503", "Si 3.890 1.107 45.484", "Si 10.177 5.552 45.484", "Si 6.288 7.783 45.484", "Si 9.431 3.337 45.484", "Ge 3.920 7.800 45.527", "Ge 7.063 3.355 45.527", "Ge 6.258 1.089 45.530", "Ge 3.115 5.534 45.526", "Si -0.029 -0.017 47.502", "Si 6.258 4.429 47.502", "Ge 7.030 6.667 47.463", "Ge 0.743 2.222 47.463", "Si 7.065 0.015 47.503", "Si 3.922 4.460 47.501", "Ge 3.149 2.221 47.463", "Ge 9.436 6.667 47.463", "Si 3.889 7.775 49.438", "Si 7.032 3.330 49.438", "Ge 6.257 7.757 49.488", "Ge 9.400 3.312 49.488", "Si 6.291 1.113 49.439", "Si 3.148 5.558 49.438", "Ge 3.923 1.131 49.487", "Ge 10.210 5.576 49.487", "Si 3.114 2.205 51.461", "Si 9.401 6.651 51.461", "Si 7.067 6.682 51.461", "Si 0.780 2.237 51.461", "Ge 7.028 0.001 51.420", "Ge 3.885 4.447 51.419", "Ge 0.009 -0.005 51.420", "Ge 6.296 4.441 51.420", "Si 3.867 1.117 53.414", "Si 10.154 5.562 53.414", "Si 6.314 7.770 53.414", "Si 9.457 3.325 53.414", "Ge 3.939 7.796 53.440", "Ge 7.082 3.351 53.440", "Ge 6.242 1.091 53.441", "Ge 3.099 5.536 53.440"]}, "run_times": ["r²SCAN relaxation in our DFT code, 26 runs (224 atoms): 163 to 871 s each on 16 vCPUs (AMD EPYC, Intel Xeon).", "search of the dopant's sites with the learned potential PET-MAD (224 atoms): 566 s on 16 vCPUs (Intel Xeon).", "r²SCAN single point in our DFT code, 12 runs (2 to 224 atoms): 4 to 116 s each on 16 vCPUs (AMD EPYC).", "r²SCAN single point in our DFT code, 21 runs (224 to 448 atoms): 273 to 883 s each on 32 vCPUs (AMD EPYC).", "HSE06 single point in our DFT code, 10 runs (224 atoms): 135 to 263 s each on 32 vCPUs (AMD EPYC).", "HSE06 single point in our DFT code, 2 runs (2 to 8 atoms): 7 to 15 s each on 16 vCPUs (AMD EPYC).", "r²SCAN relaxation in our DFT code, 4 runs (448 atoms): 225 to 611 s each on 32 vCPUs (AMD EPYC).", "r²SCAN band edges of a bulk crystal in our DFT code, 4 runs (2 to 8 atoms): 4 to 18 s each on 16 vCPUs (AMD EPYC).", "HSE06 band edges of a bulk crystal in our DFT code, 2 runs (2 to 8 atoms): 6 to 24 s each on 16 vCPUs (AMD EPYC)."]}